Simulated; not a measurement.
{"formula": "ZrPt3", "space_group": "Pm-3m", "property": "surface energy and work function", "of": {"face": "(1 0 0)", "terminations": ["2 Pt, with ZrPt at 2.01 Å beneath it as cut", "ZrPt, with 2 Pt at 2.01 Å beneath it as cut"]}, "method": {"name": "r²SCAN on a slab", "program": "dft", "known_error": "In our r²SCAN tests, work functions were 0.2 eV too low on average and up to 0.7 (37 faces of 16 crystals), and five elements' mean surface energies within 21% of measurement; compounds' are untested."}, "notes": ["The surface stress is rough: in our test on one face of a metal, it went from 0.8 to 1.9 N/m with the mesh and the thickness.", "The cut breaks 24.7 Pt–Pt (2.84 Å) and 24.7 Zr–Pt (2.84 Å) bonds per nm², for the two new faces together.", "The slab's two sides differ, so its energy and stress are their means, and any pair of numbers is in the order of the terminations.", "The slab is bare and stoichiometric. A learned potential (PET-OMat) chose its cut and starting positions, from which r²SCAN relaxed it, with its middle held. A reconstruction may have been missed, and no other thickness was tried.", "The values leave out spin–orbit coupling.", "The remaining notes are on the crystal's structure and ground state.", "A real form can lie above another if it is made at high pressure or temperature. DFT can also misrank two forms, as r²SCAN puts rutile above anatase, and hcp Co above bcc."], "caution": "The crystal's structure or ground state is in some doubt; see the notes after the results.", "values": {"mean_surface_energy_J_per_m2": 2.23, "work_function_eV": [5.01, 4.58], "mean_tensile_surface_stress_averaged_over_directions_N_per_m": 3.5, "outer_atoms_move_out_from_slab_middle_A": [{"Pt": -0.09}, {"Zr": 0.05, "Pt": -0.09}]}, "structure": {"cell": {"a": 4.022}, "sites": [["Zr", "1a", 0, 0, 0], ["Pt", "3c", 0, 0.5, 0.5]], "relaxed_in": "r²SCAN", "starting_structure": "a measured one from the Crystallography Open Database", "slab": {"atoms": 16, "thickness_A": 16.1, "surface_cell": {"a": 4.02, "b": 4.02, "gamma": 90.0}}}, "ground_state": {"method": "r²SCAN", "program": "dft", "energy_above_hull_meV_per_atom": 14, "magnetic_order": "none"}, "notes_on_the_results": {"notes": ["Another cut of this face gives 2.27 J/m².", "The remaining notes are on the crystal's structure and ground state.", "The crystal lies 14 meV per atom above another structure of this formula, one from the Materials Project in space group P6_3/mmc."]}, "run_times": {"this_property": ["The learned potential PET-OMat, first guess at the structure, which DFT may not use (4 atoms): 8 s on 4 vCPUs (Intel Xeon).", "The learned potential PET-OMat, screening and relaxations of candidate slabs, 3 runs (at most 112 atoms): from 23 s (1 face) to 59 s (8 faces) on 16 vCPUs (AMD EPYC), summing to 1.8 min.", "r²SCAN relaxation in a fixed cell (28 atoms, 49 k-points, cell with vacuum, 5 steps): 96 s on 4 vCPUs (Intel Xeon).", "r²SCAN single point, 2 runs: 32 s (4 atoms, 2,800 k-points) and 40 s (28 atoms, 100 k-points, cell with vacuum) on 4 vCPUs.", "r²SCAN relaxation in a fixed cell, 5 runs (cell with vacuum): from 18 s (16 atoms, 81 k-points, 5 steps) to 56 s (48 atoms, 35 k-points, 6 steps) on 16 vCPUs (AMD EPYC), summing to 3.1 min.", "r²SCAN single point, 5 runs: from 20 s (4 atoms, 3,332 k-points) to 83 s (16 atoms, 196 k-points, cell with vacuum) on 4 vCPUs, summing to 4.1 min.", "r²SCAN single point, 4 runs (cell with vacuum): from 45 s (24 atoms, 140 k-points) to 75 s (48 atoms, 70 k-points) on 16 vCPUs (AMD EPYC), summing to 4.0 min.", "Together these used 2.9 vCPU-hours.", "These runs were for 6 cuts of its faces together."]}}